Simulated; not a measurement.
{"formula": "Y2PdTe", "space_group": "R3m", "property": "optical response and colour of a metal", "method": {"name": "r²SCAN+rVV10", "program": "dft", "known_error": "In our tests on 21 metals, its reflectance near 633 nm missed the measured one by 4 percentage points in the median, but by 19 to 28 in copper, TiN and AuAl₂, and in an earlier test by 38 in VN."}, "notes": ["The spectrum is that of independent particles, without local fields or spin–orbit coupling. The free electrons' damping isn't calculated, but taken as 0.1 eV. The transitions between bands are smeared by 0.1 eV, and their lifetimes, which would smooth peaks and dips, are left out.", "A reflectance is a flat surface's at normal incidence, and the colour is that of its mirror reflection in daylight. They and ε are means over polarisations. The film is free-standing and has that mean ε, and the sunlight is AM1.5G. The sphere is far smaller than the wavelength, and a value for a range is a mean over photon energy. The dip is the lowest clear local minimum from 390 to 750 nm, and its place is only rough.", "The lowest plasmon is taken as the first energy at which ε₁ rises through zero with an ε₂ under 2, or under 5 if that zero is sharp. The strongest peak of energy loss can lie far higher. Over 8 eV ε₁ often grazes zero, so the plasmon can be many eV wide, and another zero could have counted. Its energy hasn't been tested against measurement."], "structure": {"cell": {"a": 4.166, "c": 21.565}, "sites": [["Y", "3a", 0, 0, 0], ["Y", "3a", 0, 0, 0.1933], ["Pd", "3a", 0, 0, 0.5955], ["Te", "3a", 0, 0, 0.4298]], "relaxed_in": "r²SCAN+rVV10", "starting_structure": "a calculated one from the Alexandria database"}, "values": {"unscreened_plasma_energy_of_free_electrons_eV": 2.31, "least_unscreened_plasma_energy_over_polarisations_eV": 2.17, "polarisation_of_plasmon_and_onset": "none, as they are those of the mean ε", "lowest_plasmon_eV": 13.48, "interband_onset_eV": null, "reflectance_percent": {"450 nm": 32, "550 nm": 22, "633 nm": 43, "650 nm": 46}, "permittivity_at_633_nm": {"ε1": -0.18, "ε2": 7.2}, "dip_in_reflectance": {"wavelength_nm": 540, "reflectance_percent": 22}, "interband_ε2": {"0.5 eV": 33, "0.75 eV": 34, "1 eV": 22, "1.25 eV": 24, "1.5 eV": 16, "2 eV": 6.5, "3 eV": 11, "5 eV": 10}, "plasmonic_quality_−ε1/ε2_at_633_nm": 0.03, "colour_CIELAB": {"L*": 59, "a*": 21, "b*": -6, "C*": 22}, "sunlight_absorbed_by_an_opaque_piece_percent": 55, "daylight_through_a_10_nm_film_percent": 58, "width_of_hyperbolic_range_eV": 0.0, "absorption_of_a_small_sphere_in_water_um2_per_um3": {"400 to 700 nm": 17, "700 to 1350 nm": 8.0}, "mean_interband_ε2_from_800_to_2500_nm": 26}, "ground_state": {"method": "r²SCAN+rVV10", "program": "dft", "energy_above_hull_meV_per_atom": 73, "magnetic_order": "none"}, "notes_on_the_results": {"notes": ["The free electrons' plasma energy is 2.31 eV (2.4 across c and 2.2 along c). The mean ε₁ first rises through zero at 0.32 eV, but with an ε₂ of 35 that is too damped to count as a plasmon. The lowest zero that is sharp, or has little loss, is the plasmon at 13.48 eV. By axis, the lowest plasmons are: 2.14 eV (a zero at 0.33 eV is too damped) across c and none under 8 eV (a zero at 0.31 eV is too damped) along c.", "Up to 8 eV, the mean ε₂ of the transitions between bands has local peaks of 37 at 0.6 eV, 12 at 3.7 eV and 10 at 5.0 eV. It is already over 1 at 0.3 eV, the lowest energy that is looked at, so no onset is given. A clear window, in which it stays under 1 just above the plasmon, is looked for only where the plasmon lies under 5 eV.", "At 633 nm, by axis, ε is −2.8 + 5.7i across c and 5.0 + 10i along c. Depending on the polarisation, it reflects 47% across c and 37% along c, a contrast of 10 points.", "Between 0.5 and 5 eV, a small sphere of it in water absorbs with its most prominent peak at 2.04 eV, where its cross-section for each volume is 32 μm² per μm³ and ε is −1.7 + 4.5i for the polarisation that absorbs most. By 5 eV that cross-section has risen further, to 42. The sphere's plasmon needs ε₁ near −3.5 and a small ε₂.", "From 4.98 eV to 5.94 eV, ε₁ is negative for one polarisation and positive for another, and that is the widest of several such stretches. But to count as hyperbolic it has to be larger in size than ε₂ in both, and no such range is 0.05 eV wide. Within that stretch it comes nearest at 5.05 eV, where ε is 1.6 + 8.7i across c and −2.3 + 12i along c."]}, "run_times": {"this_property": ["r²SCAN+rVV10 single point with independent-particle optics (4 atoms, 578 k-points, 289-point k-mesh for the optics, 75 bands, k·p interpolation between the k-points): 49 s on 4 vCPUs (Intel Xeon)."]}}